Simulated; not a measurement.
{"formula": "Sr2Zn3Al", "space_group": "Fmmm", "property": "optical response and colour of a metal", "method": {"name": "r²SCAN", "program": "dft", "known_error": "In our tests on 21 metals, its reflectance near 633 nm missed the measured one by 4 percentage points in the median, but by 19 to 28 in copper, TiN and AuAl₂, and in an earlier test by 38 in VN."}, "notes": ["The spectrum is that of independent particles, without local fields or spin–orbit coupling. The free electrons' damping isn't calculated, but taken as 0.1 eV. The transitions between bands are smeared by 0.1 eV, and their lifetimes, which would smooth peaks and dips, are left out.", "A reflectance is a flat surface's at normal incidence, and the colour is that of its mirror reflection in daylight. They and ε are means over polarisations. The film is free-standing and has that mean ε, and the sunlight is AM1.5G. The sphere is far smaller than the wavelength, and a value for a range is a mean over photon energy. The dip is the lowest clear local minimum from 390 to 750 nm, and its place is only rough.", "The lowest plasmon is taken as the first energy at which ε₁ rises through zero with an ε₂ under 2, or under 5 if that zero is sharp. The strongest peak of energy loss can lie far higher."], "caution": "The crystal's structure or ground state is in some doubt; see the notes after the results.", "values": {"unscreened_plasma_energy_of_free_electrons_eV": 4.64, "least_unscreened_plasma_energy_over_polarisations_eV": 3.33, "polarisation_of_plasmon_and_onset": "along c", "lowest_plasmon_eV": 2.85, "interband_onset_eV": null, "width_of_clear_window_above_plasmon_eV": 0.0, "reflectance_percent": {"450 nm": 36, "550 nm": 64, "633 nm": 77, "650 nm": 79}, "permittivity_at_633_nm": {"ε1": -11, "ε2": 4.9}, "dip_in_reflectance": {"wavelength_nm": 430, "reflectance_percent": 26}, "interband_ε2": {"0.5 eV": 86, "0.75 eV": 33, "1 eV": 28, "1.25 eV": 23, "1.5 eV": 16, "2 eV": 4.3, "3 eV": 5.3, "5 eV": 3.6}, "plasmonic_quality_−ε1/ε2_at_633_nm": 2.3, "colour_CIELAB": {"L*": 85, "a*": -3, "b*": 26, "C*": 26}, "sunlight_absorbed_by_an_opaque_piece_percent": 29, "daylight_through_a_10_nm_film_percent": 59, "width_of_hyperbolic_range_eV": 0.0, "absorption_of_a_small_sphere_in_water_um2_per_um3": {"400 to 700 nm": 40, "700 to 1350 nm": 4.4}, "mean_interband_ε2_from_800_to_2500_nm": 32}, "structure": {"cell": {"a": 8.691, "b": 9.057, "c": 15.658}, "sites": [["Sr", "8f", 0.25, 0.25, 0.25], ["Sr", "8g", 0.2391, 0, 0], ["Zn", "8i", 0, 0, 0.1676], ["Zn", "16m", 0, 0.2526, 0.0828], ["Al", "8i", 0, 0, 0.3355]], "relaxed_in": "r²SCAN", "starting_structure": "a guess, made by putting other elements into a known structure and scaling its cell"}, "ground_state": {"method": "r²SCAN", "program": "dft", "energy_above_hull_meV_per_atom": 26, "magnetic_order": "none"}, "notes_on_the_results": {"notes": ["The free electrons' plasma energy is 4.64 eV (3.3 along a, 5.2 along b and 5.2 along c). The plasmon is given for light polarised along c, where the crystal conducts best. With the transitions between bands, the lowest plasmon lies at 2.85 eV, where that polarisation's ε₁ rises through zero and ε₂, with the free electrons' part, is 3.1. With such a loss a zero counts only if its width is under a fifth of its energy, and this one's width is 0.43 eV. By axis, the lowest plasmons are: none under 8 eV (a zero at 2.30 eV is too damped) along a, 2.86 eV along b and 2.85 eV along c.", "Up to 8 eV, the mean ε₂ of the transitions between bands has a local peak of 7.8 at 3.3 eV. For light polarised along c, the ε₂ of the transitions between bands is already over 1 at 0.3 eV, the lowest energy that is looked at, so no onset is given. It is over 1 at the plasmon, so no clear window, in which it would stay under 1, opens there.", "At 633 nm, by axis, ε is −4.1 + 2.7i along a, −15 + 6.1i along b and −15 + 5.9i along c. Depending on the polarisation, it reflects 64% along a, 83% along b and 84% along c, a contrast of 20 points.", "Between 0.5 and 5 eV, a small sphere of it in water absorbs with its most prominent peak at 2.62 eV, where its cross-section for each volume is 97 μm² per μm³ and ε is −3.6 + 2.1i for the polarisation that absorbs most. The sphere's plasmon needs ε₁ near −3.5 and a small ε₂.", "From 3.96 eV to 5.38 eV, ε₁ is negative for one polarisation and positive for another, and that is the widest of several such stretches. But to count as hyperbolic it has to be larger in size than ε₂ in both, and no such range is 0.05 eV wide. Within that stretch it comes nearest at 4.92 eV, where ε is 1.7 + 4.2i along a, −2.4 + 3.2i along b and −2.4 + 3.3i along c.", "The remaining notes are on the crystal's structure and ground state.", "The crystal's relaxation moved far from the starting structure.", "Another structure of this formula, one from Alexandria in space group Cm, lies 18 meV per atom below the crystal."]}, "run_times": {"this_property": ["r²SCAN single point with independent-particle optics (12 atoms, 200 k-points, 100-point k-mesh for the optics, 166 bands, k·p interpolation between the k-points): 3.2 min on 4 vCPUs (Intel Xeon)."]}}